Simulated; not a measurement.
{"formula": "Cu2FeSnS4", "space_group": "I-42m", "property": "electronic permittivity and Born charges", "method": {"name": "HSE06 perturbation theory, with the ions held, on the structure from r²SCAN, in its magnetic order and averaged over that order's domains", "program": "dft", "known_error": "In our tests of HSE06 on 15 magnetic insulators, beside four in which it gave no value or didn't finish, the electronic permittivity was typically 6% from the measured one, and no crystal's mean error was much over 10%, except in two compounds of Eu, whose values were 20 and 51% too high."}, "notes": ["The structure's stability wasn't tested in HSE06.", "The values leave out spin–orbit coupling.", "The remaining notes are on the crystal's structure and ground state.", "r²SCAN can choose the wrong magnetic order, or give one to a crystal that really has none."], "caution": "Some of these results are doubtful; see the notes after them.", "structure": {"cell": {"a": 5.448, "c": 10.623}, "sites": [["Cu", "4d", 0, 0.5, 0.25], ["Fe", "2a", 0, 0, 0], ["Sn", "2b", 0, 0, 0.5], ["S", "8i", 0.2391, 0.2391, 0.1321]], "relaxed_in": "r²SCAN", "starting_structure": "a measured one from the Crystallography Open Database"}, "values": {"electronic_permittivity": null, "refractive_index": null, "principal_refractive_indices": null, "birefringence": null, "reflectance_below_the_gap": null, "electronic_polarisability_Å3_per_formula_unit": null, "electronic_permittivity_tensor": null, "born_charges_e": null}, "ground_state": {"method": "r²SCAN", "program": "dft", "energy_above_hull_meV_per_atom": 21, "magnetic_order": "antiferromagnetic"}, "notes_on_the_results": {"notes": ["The numbers that follow are only as calculated, and are too unsure to count as results. The response to a field didn't converge with the k-points of our usual mesh, and a run on a finer one gave no result.", "Electronic permittivity ε∞, with the ions held: 7.41 in the plane of a and b and 7.32 along c, with a mean of 7.38. Well below the gap and above the vibrations, the mean gives a refractive index of 2.717, and the birefringence is 0.017, with the lower index for a field along c.", "Born charges in e, as means over directions: Cu +0.74, Fe +1.71, Sn +3.09, S −1.57 (principal values −2.11, −1.50 and −1.10).", "Where the gap without exact exchange is narrow or closed, as it is here, HSE06's electronic permittivity can be far off.", "The remaining notes are on the crystal's structure and ground state.", "Without a U, the gap in r²SCAN of a compound with moments on an open d shell can be several times too narrow."]}, "run_times": {"this_property": ["HSE06 single point (16 atoms, 36 k-points, spin-polarised): 97 s on 16 vCPUs (AMD EPYC).", "HSE06 DFPT permittivity and Born charges with their ground state (16 atoms, 36 k-points, spin-polarised): 46 min on 32 vCPUs (AMD EPYC).", "PBEsol+U single point, 5 runs (16 atoms, spin-polarised): from 10 s (16 k-points, light settings) to 49 s (128 k-points) on 4 vCPUs (AMD EPYC), summing to 2.0 min.", "PBEsol+U search for the lowest filling of the orbitals, 2 runs (16 atoms, 8 k-points, spin-polarised, light settings): 10 to 28 s each on 4 vCPUs (AMD EPYC).", "PBEsol+U single point with band energies (16 atoms, 128 k-points, bands at 76 k-points, spin-polarised): 42 s on 16 vCPUs (AMD EPYC).", "PBEsol+U single point with band energies (16 atoms, 128 k-points, bands at 4 k-points, spin-polarised): 48 s on 4 vCPUs (AMD EPYC).", "HSE06 DFPT permittivity and Born charges with their ground state, out of memory (16 atoms, 180 k-points, spin-polarised): 54 min on 32 vCPUs (AMD EPYC).", "Together these used 54 vCPU-hours."]}}